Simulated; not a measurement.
{"formula": "Ag3VS4", "space_group": "C2/c", "property": "refractive index and optical absorption", "method": {"name": "r²SCAN by independent particles, moved to HSE06's gap, without excitons, local fields, phonons or spin–orbit coupling", "program": "dft", "known_error": "In our tests on 54 crystals with direct gaps over 1.2 eV, it missed the refractive index measured below the gap by 3% on average, while Abbe numbers were about a quarter too high, and absorption near the edge was often only half the measured."}, "notes": ["The onsets share the error of HSE06's gap. In our tests on nine compounds of Cu with an early transition metal, HSE06 was usually too wide, by 0.3 eV on average, and in two such oxides of Ag it was within 0.25.", "Coordinates of k are in the reciprocal axes of the conventional cell.", "The remaining notes are on the crystal's structure and ground state.", "r²SCAN puts Cu's and Ag's filled d levels too high, so such a compound's gap is typically 0.6 to 1.1 eV too narrow, and can close."], "caution": "The crystal's structure or ground state is in some doubt; see the notes after the results.", "values": {"refractive_index_at_long_wavelengths": 2.98, "electronic_permittivity": 8.86, "refractive_index_at_589_nm": 3.63, "refractive_index_at_589_nm_by_polarisation": {"at 4° from a": 3.26, "nearly perpendicular to the ab plane": 3.68, "along b": 4.01}, "birefringence_at_long_wavelengths": 0.154, "birefringence_at_589_nm": 0.748, "abbe_number": null, "onset_of_direct_absorption_at_1_per_μm_eV": 1.67, "onset_above_band_gap_eV": 0.44, "onset_of_direct_absorption_at_10_per_μm_eV": 1.87, "direct_absorption_at_589_nm_per_μm": 19, "efficiency_of_an_ideal_solar_cell_0.5_μm_thick_by_direct_absorption_percent": 20.2}, "structure": {"cell": {"a": 12.321, "b": 5.743, "c": 11.607, "beta": 120.37}, "sites": [["Ag", "4a", 0, 0, 0], ["Ag", "8f", 0.2228, -0.2855, 0.357], ["V", "4e", 0, 0.3258, 0.25], ["S", "8f", 0.0884, 0.4718, 0.9284], ["S", "8f", 0.1368, 0.1026, 0.2327]], "relaxed_in": "r²SCAN", "starting_structure": "a calculated one from the Open Quantum Materials Database"}, "ground_state": {"method": "r²SCAN", "program": "dft", "energy_above_hull_meV_per_atom": 67, "magnetic_order": "none"}, "notes_on_the_results": {"notes": ["Every transition is moved up by 0.66 eV, which makes the least direct gap 1.60 eV, as in HSE06. The band gap in HSE06 is 1.23 eV, and without phonons nothing is absorbed between the two.", "The transition across r²SCAN's least direct gap, at the zone-boundary point k = (1, 0, 0), is weak: its Kane energy 2|p|²/m is 0.29 eV, as a mean over polarisations. The first transition at that point whose mean Kane energy is 1 eV or more lies 1.81 eV higher.", "Some polarisation reaches 1 per μm at 1.61 eV, and at 1.85 eV all of them do, a spread of 0.24 eV. The first polarisation lies at 18° from a and the last along b, 90° apart.", "Up to 9 eV, the mean ε₂, smoothed by 0.1 eV, has peaks of 11 at 3.3 eV and 5.2 at 7.8 eV.", "Light of 589 nm lies above the direct gap, so the index there is the real part of a complex one, which we haven't tested and which can change fast with the wavelength. The mean index doesn't rise from 656 nm to 486, where it is 3.91 and 3.33, so it has no Abbe number.", "Sunlight (AM1.5G) offers 38.4 mA/cm² above the band gap of 1.23 eV, of which a film 500 nm thick on a mirror, with no reflection at its front, absorbs 23.7 by direct transitions. With only the radiative loss of a perfect absorber with that gap, a film's efficiency would be 20.2%. With so indirect a gap a real film also absorbs with a phonon's help, as silicon does, and could be far more efficient.", "The remaining notes are on the crystal's structure and ground state.", "The crystal's relaxation moved far from the starting structure.", "The crystal lies 67 meV per atom above another structure of this formula, one from our own calculations in space group Pmn2_1."]}, "run_times": {"this_property": ["HSE06 single point with band energies (16 atoms, 60 k-points, bands at 4 k-points): 49 s on 32 vCPUs (Intel Xeon).", "r²SCAN single point with independent-particle optics (16 atoms, 96 k-points, 171 bands, k·p interpolation between the k-points): 2.9 min on 4 vCPUs (Intel Xeon).", "r²SCAN single point with independent-particle optics (16 atoms, 96 k-points, 1 k-point for the optics, 34 empty bands): 20 s on 16 vCPUs (Intel Xeon).", "Together these used 43 vCPU-minutes."]}}